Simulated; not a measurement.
{"formula": "Ta2NbSi6", "space_group": "C222", "property": "orbital make-up of the electronic states", "method": {"name": "r²SCAN, with Löwdin's projections of the states", "program": "our DFT code", "known_error": "In our tests on 61 crystals, our DFT code and VASP agreed within 0.05 eV on a centre and 1 point on a share nine times in ten, but another choice of orbitals often changes a share by 10 to 60% of itself, and typically moves a centre by 0.1 eV, or by 0.3 for an early metal's d and 0.7 for a metal's p."}, "notes": ["Our DFT code projects the states on free atoms' orbitals, made orthogonal by Löwdin's method, and our own script averages over energy, so counts and shares are approximate.", "A shell's centre is the mean energy of the middle 80% of its filled states, over all its element's atoms, and its marks are the means around their 10% and 90% points. Its count includes its share of the bonds, so a formally empty shell has one too.", "Energies are from the Fermi level, and states are counted down to −17 eV. A shell may have gaps between its marks, so its centre is a mean and needn't be a level. Weight in a distant band can pull a mark far out, and the centre too.", "Densities of states are of both spins, and are converged to about 5%, except beside narrow peaks and in dips. Those at the Fermi level are averaged over about 0.1 eV, so beside a steep edge they take in its tail.", "The rest of the states lies in shells that aren't named, such as most elements' outer s, or in no orbital, as between the atoms. Most metals' empty p shells aren't projected on, so their neighbours' counts and shares take in part of that weight.", "These states are calculated without spin–orbit coupling, which would split Ta 5d."], "structure": {"cell": {"a": 4.782, "b": 8.284, "c": 6.568}, "sites": [["Ta", "4k", 0.25, 0.25, 0.6655], ["Nb", "2a", 0, 0, 0], ["Si", "4g", 0, 0.3414, 0], ["Si", "8l", 0.238, 0.4212, 0.333]], "relaxed_in": "r²SCAN", "starting_structure": "a calculated one from the Alexandria database"}, "values": {"filled_shells": {"Ta 5d": {"electrons_per_atom": 4.4, "centre_eV": -3.1, "lower_mark_eV": -7.7, "upper_mark_eV": -0.9}, "Nb 4d": {"electrons_per_atom": 4.6, "centre_eV": -3.03, "lower_mark_eV": -7.6, "upper_mark_eV": -0.8}, "Si 3p": {"electrons_per_atom": 2.7, "centre_eV": -4.49, "lower_mark_eV": -9.7, "upper_mark_eV": -1.8}}, "states_at_the_fermi_level_per_eV_per_atom": 0.32, "mean_states_per_eV_per_atom_in_ranges_from_the_fermi_level": {"−1.5 to 0 eV": 0.27, "−0.3 to 0 eV": 0.32, "0 to 0.3 eV": 0.33, "0 to 1.5 eV": 0.26}, "shares_at_the_fermi_level_percent": {"Ta 5d": 46, "Nb 4d": 24, "Si 3p": 22, "the rest": 8}, "states_at_the_fermi_level_per_eV_per_atom_of_its_element": {"Ta 5d": 0.66, "Nb 4d": 0.7, "Si 3p": 0.11}}, "ground_state": {"method": "r²SCAN", "program": "our DFT code", "energy_above_hull_meV_per_atom": 0, "magnetic_order": "none"}, "notes_on_the_results": {"notes": ["Within 1.5 eV of the Fermi level the density of states, per eV and atom and averaged over about 0.1 eV, is highest (0.43) at the lower end of that range. Within 1.5 eV of the Fermi level it is lowest (0.17) at −0.45 eV."]}, "run_times": {"this_property": ["Our DFT code, r²SCAN single point with density of states (9 atoms, 486 k-points, 2,560-point k-mesh for the density of states): 30 s on 16 vCPUs (AMD EPYC)."]}}